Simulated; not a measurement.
{"formula": "Ni6Cu5In", "space_group": "P2/m", "property": "plasma frequency and Fermi velocity", "method": {"name": "r²SCAN", "program": "The DFT code and BoltzTraP2 26.3.1", "known_error": "In our tests on 28 metals, its plasma frequencies missed the measured ones by 13% in the median and were mostly too high, most of all in the magnets Fe and FeSn, at 1.7 and 2.6 times the measured."}, "notes": ["BoltzTraP2 interpolated the bands from 12546 irreducible k-points. The sums over the Fermi surface are at 300 K, without spin–orbit coupling. The plasma frequency is Drude's, unscreened. All electrons are taken to have one mean free path λ, which isn't calculated. Correlations that make electrons heavier are left out.", "These are the figures of the magnetic order that is given, and can change much with that order."], "caution": "The crystal's structure or ground state is in some doubt; see the notes after the results.", "values": {"plasma_frequency_eV": 4.42, "rms_fermi_velocity_1e5_m_per_s": 3.65, "resistivity_times_mean_free_path_1e-16_ohm_m2": 10.3, "lowest_plasma_frequency_eV": 3.9, "highest_plasma_frequency_eV": 4.88, "resistivity_times_mean_free_path_along_best_axis_1e-16_ohm_m2": 9.03, "resistivity_times_mean_free_path_along_worst_axis_1e-16_ohm_m2": 13.0}, "structure": {"cell": {"a": 4.309, "b": 5.197, "c": 6.215, "beta": 93.15}, "sites": [["Ni", "2i", 0, 0.2361, 0], ["Ni", "4o", 0.3345, 0.2424, 0.6569], ["Cu", "1d", 0.5, 0, 0], ["Cu", "2m", 0.1631, 0, 0.3309], ["Cu", "2n", 0.1542, 0.5, 0.3379], ["In", "1e", 0.5, 0.5, 0]], "relaxed_in": "r²SCAN", "starting_structure": "a calculated one from the Alexandria database"}, "ground_state": {"method": "r²SCAN", "program": "dft", "energy_above_hull_meV_per_atom": 91, "magnetic_order": "antiferromagnetic", "kind_of_order_is_decided_in_this_method": false}, "notes_on_the_results": {"notes": ["The plasma frequency is 4.88 eV at 26° from the normal to the bc plane, 4.42 along b and 3.90 at 8° from [10−1], with a root mean square of 4.42. On their own k-mesh, these sums have 0.65 states per eV and atom at the Fermi level.", "The resistivity times λ is 9.03 × 10⁻¹⁶ Ω m² at 27° from the normal to the bc plane, 9.70 along b and 13.0 at 7° from [10−1], with a harmonic mean of 10.3.", "The remaining notes are on the crystal's structure and ground state.", "The magnetic order is undecided, since the lowest states are too close to rank with confidence. DFT often gives a metal weak moments that the real one lacks, so this one's may not be real."]}, "run_times": {"this_property": ["r²SCAN single point with band energies, 117 runs (24 atoms, 320 k-points, spin-polarised): from 81 s to 6.8 min (both of those: bands at 184 k-points) on 16 vCPUs, summing to 5.6 h.", "BoltzTraP2, band interpolation and Boltzmann transport, 4 runs (24 atoms, 46 bands): from 9 s (84 irreducible k-points) to 27 s (1,573 irreducible k-points) on 4 vCPUs (Intel Xeon), summing to 60 s.", "BoltzTraP2, band interpolation and Boltzmann transport, 2 runs (24 atoms, 46 bands): 70 s (4,413 irreducible k-points) and 11 min (12,546 irreducible k-points) on 32 vCPUs.", "Together these used 97 vCPU-hours."]}}